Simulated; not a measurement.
{"formula": "LuBr2Cl", "space_group": "C2/m", "property": "orbital make-up of the electronic states", "method": {"name": "r²SCAN+rVV10, with Löwdin's projections of the states", "program": "our DFT code", "known_error": "In our tests on 61 crystals, our DFT code and VASP agreed within 0.05 eV on a centre and 1 point on a share nine times in ten, but another choice of orbitals often changes a share by 10 to 60% of itself, and typically moves a centre by 0.1 eV, or by 0.3 for an early metal's d and 0.7 for a metal's p."}, "notes": ["Our DFT code projects the states on free atoms' orbitals, made orthogonal by Löwdin's method, and our own script averages over energy, so counts and shares are approximate.", "A shell's centre is the mean energy of the middle 80% of its filled states, over all its element's atoms, and its marks are the means around their 10% and 90% points. Its count includes its share of the bonds, so a formally empty shell has one too.", "Energies are from the valence-band top, and states are counted down to −12 eV, or −17 for Lu 5d, Br 4p and Cl 3p. A shell may have gaps between its marks, so its centre is a mean and needn't be a level. Weight in a distant band can pull a mark far out, and the centre too.", "The shares of the highest filled and the lowest empty state are means over any states that are degenerate with them. Those within 0.3 eV can differ, since a flatter band nearby can outweigh that state.", "The rest of the states lies in shells that aren't named, such as most elements' outer s, or in no orbital, as between the atoms. Most metals' empty p shells aren't projected on, so their neighbours' counts and shares take in part of that weight.", "The d shell of Lu is wide enough to take in part of the neighbours' states, so its weight in the filled states can be too high.", "r²SCAN puts Lu's filled 4f levels too high, so their centre is too shallow.", "These states are calculated without spin–orbit coupling, which would split Br 4p and Lu 4f.", "The remaining notes are on the crystal's structure and ground state.", "The gap of a halide in r²SCAN+rVV10 is typically 25 to 35% too narrow, by our tests."], "values": {"filled_shells": {"Lu 5d": {"electrons_per_atom": 1.8, "centre_eV": null, "lower_mark_eV": null, "upper_mark_eV": -1.1}, "Lu 4f": {"electrons_per_atom": 14.0, "centre_eV": -3.33, "lower_mark_eV": -3.4, "upper_mark_eV": -3.2}, "Br 4p": {"electrons_per_atom": 5.3, "centre_eV": -1.36, "lower_mark_eV": -2.7, "upper_mark_eV": -0.4}, "Cl 3p": {"electrons_per_atom": 5.4, "centre_eV": -2.12, "lower_mark_eV": -3.3, "upper_mark_eV": -0.9}}, "shares_within_0.3_eV_of_the_valence_band_top_percent": {"Br 4p": 90, "Cl 3p": 6, "Lu 5d": 2, "Lu 4f": 1, "the rest": 1}, "shares_within_0.3_eV_of_the_conduction_band_bottom_percent": {"Lu 5d": 80, "Br 4p": 8, "Cl 3p": 4, "the rest": 8}, "shares_of_the_highest_filled_state_percent": {"Br 4p": 92, "Cl 3p": 4, "Lu 5d": 2, "Lu 4f": 1}, "shares_of_the_lowest_empty_state_percent": {"Lu 5d": 79, "Br 4p": 10, "Cl 3p": 4, "the rest": 8}}, "structure": {"cell": {"a": 6.908, "b": 11.628, "c": 6.676, "beta": 109.54}, "sites": [["Lu", "4g", 0, 0.1647, 0], ["Br", "8j", 0.2454, 0.172, 0.7523], ["Cl", "4i", 0.2109, 0, 0.2329]], "relaxed_in": "r²SCAN+rVV10", "starting_structure": "a calculated one, made by putting other elements into a structure from the Materials Project or the Crystallography Open Database and relaxing it with the learned potential PET-OMat"}, "ground_state": {"method": "r²SCAN+rVV10", "program": "our DFT code", "energy_above_hull_meV_per_atom": 4, "magnetic_order": "none"}, "notes_on_the_results": {"notes": ["Part of Lu 5d lies far down, among the s bands, which pull its lower mark down to −13.8 eV, and can pull its centre too, which comes out at −3.75 eV, so neither is given as a value."]}, "run_times": {"this_property": ["Our DFT code, r²SCAN+rVV10 single point with density of states (8 atoms, 100 k-points, 900-point k-mesh for the density of states): 16 s on 16 vCPUs (AMD EPYC)."]}}